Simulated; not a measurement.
{"formula": "Nb3AlB8", "space_group": "P6/mmm", "property": "electric field gradients and quadrupole couplings", "method": {"name": "r²SCAN", "program": "dft", "known_error": "In our tests on 74 crystals, 83 quadrupole couplings of various elements lay typically 10% from the measured ones, and within 25% four times in five, though small ones can be far off."}, "notes": ["The gradients are for atoms at rest. Vzz is the tensor's principal value of largest size. A coupling is the size of eQVzz/h, for the isotope's tabulated quadrupole moment Q (Stone, IAEA, INDC(NDS)-0833, 2021). A site's number counts its element's sites in the structure's order."], "structure": {"cell": {"a": 3.05, "c": 13.531}, "sites": [["Nb", "1a", 0, 0, 0], ["Nb", "2e", 0, 0, 0.2464], ["Al", "1b", 0, 0, 0.5], ["B", "4h", "1/3", "2/3", 0.1247], ["B", "4h", "1/3", "2/3", 0.3806]], "relaxed_in": "r²SCAN", "starting_structure": "a calculated one, made by putting other elements into a structure from the Materials Project or the Crystallography Open Database and relaxing it with the learned potential PET-OMat"}, "values": {"sites": {"Nb1": {"Vzz_1e21_V_per_m2": 5.38, "asymmetry": 0.0, "isotope": "93Nb", "quadrupole_coupling_size_MHz": 41.6, "highest_NQR_line_MHz": 6.93}, "Nb2": {"Vzz_1e21_V_per_m2": 4.01, "asymmetry": 0.0, "isotope": "93Nb", "quadrupole_coupling_size_MHz": 31.0, "highest_NQR_line_MHz": 5.17}, "Al": {"Vzz_1e21_V_per_m2": 0.8, "asymmetry": 0.0, "Vzz_axis": "along c", "isotope": "27Al", "quadrupole_coupling_size_MHz": 2.84, "highest_NQR_line_MHz": 0.853}, "B1": {"Vzz_1e21_V_per_m2": 0.13, "asymmetry": 0.0, "isotope": "11B", "quadrupole_coupling_size_MHz": 0.129, "highest_NQR_line_MHz": 0.065}, "B2": {"Vzz_1e21_V_per_m2": 0.64, "asymmetry": 0.0, "isotope": "11B", "quadrupole_coupling_size_MHz": 0.631, "highest_NQR_line_MHz": 0.315}}}, "ground_state": {"method": "r²SCAN", "program": "dft", "energy_above_hull_meV_per_atom": 43, "magnetic_order": "none"}, "notes_on_the_results": {"notes": ["By Löwdin's projections, Al's p orbital along the axis of Vzz holds 0.41 electrons, and the two across it 0.49 each on average. These counts move charge from anions to cations, so they compare only between sites with like neighbours, and to about 0.03 electron. In our tests an imbalance of under 0.2 electron followed the gradient poorly.", "At Nb1, Nb2, B1 and B2, a coarser mesh of k-points may change the gradient by up to a quarter, or by 0.04 × 10²¹ V/m² where it is small."]}, "run_times": {"this_property": ["r²SCAN single point with electric field gradients (12 atoms, 2,205 k-points): 5 s on 16 vCPUs (AMD EPYC).", "r²SCAN single point with electric field gradients (12 atoms, 1,024 k-points): 9 s on 4 vCPUs (AMD EPYC).", "r²SCAN single point (12 atoms, 1,024 k-points): 11 s on 4 vCPUs (AMD EPYC).", "Together these used 2.7 vCPU-minutes."]}}